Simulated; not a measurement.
{"formula": "TlCrRuO6", "space_group": "P312", "property": "band gap", "method": {"name": "HSE06, without phonons or spin–orbit coupling", "program": "dft", "known_error": "In our tests on 44 magnetic insulators of 3d metals, HSE06 missed the measured gap, mostly an edge of absorption, by 0.7 eV on average, and was usually too wide."}, "notes": ["Whether the gap is direct is judged in the zone of the magnetic cell, which is twice as large as the crystal's primitive cell and folds its bands.", "Spin–orbit coupling, which is left out, may change this gap.", "The remaining notes are on the crystal's structure and ground state.", "The magnetic orders were compared without spin–orbit coupling, which is strong on Ru, and can change which is lowest.", "r²SCAN can choose the wrong magnetic order, or give one to a crystal that really has none."], "caution": "Some of these results are doubtful; see the notes after them.", "values": {"band_gap_eV": 1.75, "gap_type": "indirect", "least_direct_gap_eV": 1.97, "band_gap_with_spin_orbit_eV": null}, "structure": {"cell": {"a": 5.065, "c": 4.73}, "sites": [["Tl", "1a", 0, 0, 0], ["Cr", "1d", "1/3", "2/3", 0.5], ["Ru", "1f", "2/3", "1/3", 0.5], ["O", "6l", 0.3653, -0.0057, 0.7214]], "relaxed_in": "r²SCAN", "starting_structure": "a calculated one from the Alexandria database"}, "ground_state": {"method": "r²SCAN", "program": "dft", "energy_above_hull_meV_per_atom": 76, "band_gap_eV": 0.35, "band_gap_with_spin_orbit_eV": 0.32, "magnetic_order": "antiferromagnetic", "kind_of_order_is_decided_in_this_method": false}, "notes_on_the_results": {"notes": ["HSE06 can hold up moments and open a false gap in a compound of a 4d or 5d metal that is really a metal, as many ruthenates and molybdates are.", "HSE06 with spin–orbit coupling isn't set up here for magnets. The change that the coupling makes in r²SCAN would leave a gap of 1.72 eV, but what it does to this partly filled shell there needn't hold in HSE06.", "The remaining notes are on the crystal's structure and ground state.", "The magnetic order is undecided, since the states that were compared may fill their orbitals differently.", "In its magnetic order, a distortion strains the crystal by up to 0.9% and shifts atoms by up to 0.04 Å, which is averaged out in the structure that is given."]}, "run_times": {"this_property": ["HSE06 single point with band energies (18 atoms, 36 k-points, bands at 7 k-points, spin-polarised): 1.9 min on 16 vCPUs (Intel Xeon)."]}}